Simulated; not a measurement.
{"formula": "TiCuZn6", "space_group": "Amm2", "property": "relaxed structure and formation energy", "method": {"name": "r²SCAN", "program": "dft", "known_error": "On alloys and other crystals with few anions or none in our tests, it missed measured formation enthalpies by 0.05 eV per atom and volumes by 1.5% on average. Its competing phases and elements may have used any of our builds. Put on one zero, their energies agreed within 0.13 meV per atom in nine of ten, but about one magnetic run in fifty ended in another state."}, "notes": ["A learned potential took the relaxation's first steps, and DFT finished it. No distortion of lower symmetry was looked for, except any that an order of spins or orbitals brings, so the crystal may be unstable against one.", "The hull is built from a list of measured and predicted phases of these elements, in the same method. Most of those were relaxed by a learned potential and then loosely by DFT, which in a few left the potential's cell as it was.", "In our tests the cohesive energies of 22 transition metals missed by 0.4 eV per atom on average, and a compound carries its elements' errors in proportion.", "The states at the Fermi level are averaged over about 0.1 eV.", "A label such as Zn1 counts that element's sites, in the structure's order.", "The formation energy is relative to ω-Ti (lower in r²SCAN than its usual form), fcc Cu and hcp Zn.", "Our list of phases has no other structure of this formula, so none was compared."], "caution": "Some of these results are doubtful; see the notes after them.", "values": {"formation_energy_eV_per_atom": -0.09, "energy_above_hull_meV_per_atom": 72, "cohesive_energy_eV_per_atom": 2.27, "band_gap_eV": 0.0, "states_at_fermi_level_per_eV_per_atom": 0.35, "unenhanced_sommerfeld_coefficient_mJ_per_K2_per_mol_of_atoms": 0.83, "density_g_per_cm3": 7.4, "volume_Å3_per_atom": 14.12, "magnetic_order": "antiferromagnetic", "kind_of_order_is_decided_in_this_method": true, "net_moment_μB_per_formula_unit": 0.0, "dimensions_of_bonding": 3, "is_polar": true, "nearest_neighbours_Å": {"Zn–Zn": 2.56, "Cu–Zn": 2.62, "Ti–Zn": 2.64}, "neighbours": {"Ti": "12 Zn at 2.64 to 3.12 Å and 2 Cu at 3.01 Å", "Cu": "12 Zn at 2.62 to 3.12 Å and 2 Ti at 3.01 Å", "Zn1": "8 Zn (4 at 2.58, 2 at 2.59 and 2 at 2.86 Å), 2 Cu at 2.68 Å and 2 Ti at 3.12 Å [distorted anticuboctahedron]", "Zn2": "8 Zn (4 at 2.56, 2 at 2.64 and 2 at 2.81 Å), 2 Ti at 2.70 Å and 2 Cu at 3.12 Å [distorted anticuboctahedron]", "Zn3": "7 Zn at 2.56 to 2.86 Å, 2 Ti at 2.64 and 2.81 Å and 2 Cu at 2.71 Å", "Zn4": "7 Zn at 2.58 to 2.81 Å, 2 Cu at 2.62 and 2.84 Å and 2 Ti at 2.71 Å"}, "lowest_mixture_of_other_formulas": [{"formula": "TiCu2Zn20", "space_group": "Fd-3m", "share_of_atoms": 0.402, "formation_energy_eV_per_atom": -0.091, "structure_is_by_analogy": true}, {"formula": "TiZn2", "space_group": "P6_3/mmc", "share_of_atoms": 0.323, "formation_energy_eV_per_atom": -0.29, "structure_is_from": "the Materials Project"}, {"formula": "Cu17Zn35", "space_group": "P1", "share_of_atoms": 0.275, "formation_energy_eV_per_atom": -0.115, "structure_is_from": "the Materials Project"}], "energy_above_that_mixture_meV_per_atom": 72}, "structure": {"cell": {"a": 4.128, "b": 6.145, "c": 8.907}, "sites": [["Ti", "2a", 0, 0, 0], ["Cu", "2b", 0.5, 0, 0.2454], ["Zn", "2a", 0, 0, 0.4378], ["Zn", "2b", 0.5, 0, 0.8047], ["Zn", "4d", 0, 0.2163, 0.7226], ["Zn", "4e", 0.5, 0.216, 0.5267]], "relaxed_in": "r²SCAN", "before_relaxation": {"source": "a calculated one from the Alexandria database", "space_group": "Amm2", "cell": {"a": 4.151, "b": 6.313, "c": 9}, "sites": [["Ti", "2a", 0, 0, 0], ["Cu", "2b", 0.5, 0, 0.2396], ["Zn", "2a", 0, 0, 0.4344], ["Zn", "2b", 0.5, 0, 0.8045], ["Zn", "4d", 0, 0.2159, 0.7202], ["Zn", "4e", 0.5, 0.2158, 0.5234]]}}, "notes_on_the_results": {"notes": ["Only some starts reach its moments, and DFT often gives such a metal moments that the real one lacks, so this one's may not be real."]}, "run_times": {"relaxation_and_ground_state": ["The learned potential PET-MAD, first guess at the structure, which DFT may not use (8 atoms): 12 s on 4 vCPUs (Intel Xeon).", "r²SCAN single point, 11 runs (8 atoms): from 12 s (90 k-points, spin-polarised) to 46 s (288 k-points, spin-polarised, light settings) on 4 vCPUs (Intel Xeon), summing to 4.8 min.", "r²SCAN single point, 8 runs (spin-polarised): from 16 s (16 atoms, 144 k-points, light settings) to 91 s (16 atoms, 384 k-points) on 16 vCPUs (Intel Xeon), summing to 5.5 min.", "r²SCAN relaxation, 8 runs: from 12 s (8 atoms, 768 k-points, 4 steps) to 2.5 min (16 atoms, 384 k-points, spin-polarised, 4 steps) on 16 vCPUs (Intel Xeon), summing to 7.6 min.", "r²SCAN single point with band energies (16 atoms, 384 k-points, bands at 273 k-points, spin-polarised): 2.7 min on 16 vCPUs (Intel Xeon).", "Together these used 4.5 vCPU-hours."]}}